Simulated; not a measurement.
{"formula": "LuH2", "space_group": "Fm-3m", "property": "sound speeds, the Debye temperature, and rough estimates of the thermal conductivity", "method": {"name": "Christoffel's equation for sound, starting from the crystal as relaxed in LAK", "program": "VASP 6.6.1", "run_in": "LAK", "by_quantity": ["Debye temperature, longitudinal speed of sound, transverse speed of sound: LAK, from the elastic constants"], "in_general": "The elastic constants, from strained cells in the ground state's own method, give the speeds and the Debye temperature. Cahill's model gives the conductivity of a glass, and Slack's formula a rough one for the crystal, with no scattering calculated and the anharmonicity guessed from Poisson's ratio. In our test on 51 measured crystals, with r²SCAN's elastic constants, Slack's was typically off by a factor of 2.6, either way. The ground state's own program gives the stresses. Our own scripts fit the elastic constants to them, and apply the published formulas."}, "values": {"longitudinal_sound_speed_of_a_polycrystal_in_km/s": 4.46, "shear_sound_speed_of_a_polycrystal_in_km/s": 2.62, "Debye_mean_of_the_sound_speeds_in_km/s": 2.88, "highest_sound_speed_in_any_direction_in_km/s": 4.75, "lowest_sound_speed_in_any_direction_in_km/s": 2.16, "acoustic_impedance_of_a_polycrystal_in_MRayl": 40.9, "Debye_temperature_from_the_elastic_constants_in_K": 389, "least_lattice_thermal_conductivity_at_300_K_by_Cahill's_model_in_W/(m_K)": 1.0, "lattice_thermal_conductivity_at_300_K_by_Slack's_formula_in_W/(m_K)": null}, "structure": {"cell": {"a": 5.043}, "sites": [["Lu", "4a", 0, 0, 0], ["H", "8c", 0.25, 0.25, 0.25]], "relaxed_in": "LAK", "starting_structure": "a measured one from the Crystallography Open Database"}, "notes_on_the_results": {"notes": ["Sound, from the elastic constants by VASP's LAK: in a polycrystal 4.46 km/s lengthwise and 2.62 in shear, from a bulk modulus of 98.7 GPa, a shear modulus of 62.8 GPa and a density of 9.16 g/cm³. Its acoustic impedance is 40.9 MRayl.", "The three waves' speeds in km/s are 4.12, 2.98 and 2.98 along a. Over all directions they range from 2.16 to 4.75.", "Debye temperature: 389 K, from a mean speed of 2.88 km/s, which is over the single crystal's directions and weights the slowest waves most.", "Cahill's model gives 1.00 W/(m K) at 300 K for the conductivity that its lattice would have as a glass, which is roughly the least that it could have.", "In LAK it is a metal, whose electrons carry and scatter heat, so Slack's estimate is left out."]}, "run_times": {"this_calculation": ["The learned potential PET-OMat, finite-difference Hessian to precondition DFT's relaxation, 2 runs (3 atoms): 6 to 7 s each on 4 vCPUs (Intel Xeon).", "VASP, LAK relaxation in a fixed cell for the elastic constants, 2 runs (3 atoms, 21×21×21 k-mesh, 3 steps): 7.8 to 9.1 min each on 16 vCPUs (AMD EPYC).", "Together these used 4.5 vCPU-hours."]}}